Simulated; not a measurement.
{"formula": "Co2Pt4CuAu", "space_group": "P4mm", "property": "magnetic ground state among collinear orders", "method": {"name": "r²SCAN", "program": "dft", "known_error": "On metals of V to Ni other than oxides and halides in our tests, it told rightly whether a magnet has a net moment or is an antiferromagnet in 82 of 96, made strong magnets' net moments 14% too large on average, and gave moments to 13 of 22 that have no magnetic order. Its competing phases and elements may have used any of our builds. Put on one zero, their energies agreed within 0.13 meV per atom in nine of ten, but about one magnetic run in fifty ended in another state."}, "notes": ["The moments are spins alone, and a site's is that within a sphere whose radius is about 0.4 of its atom's shortest bond.", "A label such as Co1 counts that element's sites, in the structure's order.", "The values with spin–orbit coupling rest on a further run, with no atom moved and the spins started along c. All the others leave it out.", "Moments that are too large can reverse the polarisation's sign, as they do in iron.", "r²SCAN puts the magnetic metals Cr, Fe and Co too low in energy beside many of their compounds, so one that has been made can seem unstable, most of all where that element is among its competing phases.", "In our tests r²SCAN made most magnetic metals' net moments too large, a few by over half. A weak moment can be several times too large, and even a large one may not be real."], "caution": "Some of these results are doubtful; see the notes after them.", "structure": {"cell": {"a": 2.732, "c": 15.156}, "sites": [["Co", "1a", 0, 0, 0], ["Co", "1a", 0, 0, 0.242], ["Pt", "1b", 0.5, 0.5, 0.1205], ["Pt", "1b", 0.5, 0.5, 0.3573], ["Pt", "1b", 0.5, 0.5, 0.6449], ["Pt", "1b", 0.5, 0.5, 0.8831], ["Cu", "1a", 0, 0, 0.7622], ["Au", "1a", 0, 0, 0.5025]], "relaxed_in": "r²SCAN", "starting_structure": "a calculated one, made by putting other elements into a structure from the Materials Project or the Crystallography Open Database and relaxing it with the learned potential PET-OMat"}, "values": {"magnetic_order": "ferromagnetic", "kind_of_order_is_decided_in_this_method": false, "net_moment_μB_per_formula_unit": 5.29, "magnetisation_T": 0.54, "site_moments_μB": {"Co1": 2.24, "Co2": 2.24, "Pt1": 0.41, "Pt2": 0.3, "Pt3": 0.05, "Pt4": 0.28, "Cu": 0.03}, "spin_polarisation_at_fermi_level_percent": -53, "with_spin_orbit": {"sizes_of_spin_moments_μB": {"Co": 2.21, "Pt": {"from": 0.03, "to": 0.4}}, "net_spin_moment_μB_per_formula_unit": 5.14}, "without_it_on_the_same_k_points": {"sizes_of_spin_moments_μB": {"Co": 2.23, "Pt": {"from": 0.04, "to": 0.41}}, "net_spin_moment_μB_per_formula_unit": 5.21}, "list_of_orders": [{"order": "parallel spins", "energy_meV_per_magnetic_atom": 0}, {"order": "spins opposed in none of the Co1–Co1 pairs at 2.73 Å, none of the Co2–Co2 pairs at 2.73 Å, none of the Co1–Co2 pairs at 3.67 Å and all at 11.49 Å", "energy_meV_per_magnetic_atom": 2.7}, {"order": "spins opposed in none of the Co1–Co1 pairs at 2.73 Å, none of the Co2–Co2 pairs at 2.73 Å, all of the Co1–Co2 pairs at 3.67 Å and none at 11.49 Å", "energy_meV_per_magnetic_atom": 6.9}, {"order": "spins opposed in all of the Co1–Co1 pairs at 2.73 Å, none of the Co2–Co2 pairs at 2.73 Å, half of the Co1–Co2 pairs at 3.67 Å and half at 11.49 Å", "energy_meV_per_magnetic_atom": 84}]}, "ground_state": {"method": "r²SCAN", "program": "dft", "energy_above_hull_meV_per_atom": 44}, "notes_on_the_results": {"notes": ["By their coarse meshes of k-points, the list's energies can be several meV off.", "The polarisation is averaged over about 0.1 eV, and is negative since it favours the minority spin.", "The magnetic order is undecided, since the lowest states are too close to rank with confidence. One of them has opposed spins and no net moment, and the values are for another.", "This is the lowest state found from 17 collinear starts. The list's distances and energies, per Co, are from rougher runs with fewer k-points, on the structure relaxed from parallel spins. With the full k-points, and relaxed only where that promised a gain, the best other state lies 2.8 meV per Co higher. The list leaves out further states, from +9.5 up."]}}